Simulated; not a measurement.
{"series": "Se atoms through sheets with no defect", "what_changes": "the sheet", "about": "These values are gathered from the members' own records, and the series may have further members that aren't given here. A pair of members is compared in the methods that have both. The methods disagree on it if two put it in opposite orders, each by more than any stated margin, and it's otherwise too close to tell if one is within that margin. Signs are counted likewise. A percentage is null where the mean size is within the margin. Agreement between methods doesn't show that they're right.", "quantities": [{"quantity": "the barrier for one neutral atom to pass through, from where it lands on the upper face (0 where it falls into the opening; a low one can hide a deep trap, as it leaves out the energy to get away), in eV", "methods_and_checks": ["Plane-wave PAW DFT in VASP 6.6.1, on a neutral, free-standing sheet. r²SCAN+rVV10 (in TaS₂ and NbS₂, rev-vdW-DF2) relaxed the minima and paths, which the learned potential PET-MAD-S 1.6 proposed, and the other functionals are single points at its structures. Energies are static, with no zero-point terms. This kind missed its only measured barrier: r²SCAN+rVV10 gives 4.2 eV for H through flat graphene, four times the 1.0 eV that one lab infers for it (Sun et al., arXiv:1912.09220), perhaps of another process. H's binding to graphene is within 3% of a value inferred from its lifetime on graphite, and Si's bond in graphene's vacancy within 4% of its imaged length. Six of seven observed sites or moments are right. The exception is H on h-BN, which is seen on B in a thin film, and here rests unbonded. Nothing is checked for the chalcogenides, or for a barrier at a defect. The search can miss a lower path or minimum. Two random cases that were searched again, harder and from another seed, gave the same within 1 meV, which is too few to say how often. The cell's size is still untested for atoms. The other functionals are at the main one's lattice constant, so part of their spread is strain. In graphene and h-BN, RPBE gains about 0.8 eV for each Å by which the sheet's bonds lengthen in all, which can be most of a low barrier, and rev-vdW-DF2 a third of that. "], "members": [{"member": "graphene", "note": "In r²SCAN+rVV10 the top lies 11.3 eV over the free atom, so a landed atom leaves the sheet more easily than it passes, unless leaving has as high a barrier, which wasn't calculated. In r²SCAN+rVV10 the cell's moment is 2 μB at the upper landing and 0 at the top, so the barrier assumes that the spin changes freely on the way.", "r²SCAN+rVV10": 11.52, "HSE06+D3(BJ)": 11.89, "rev-vdW-DF2": 10.92, "RPBE+D3(0)": 10.88}, {"member": "hexagonal bilayer SiO₂", "note": "In r²SCAN+rVV10 the top lies 0.8 eV over the free atom, so a landed atom leaves the sheet more easily than it passes, unless leaving has as high a barrier, which wasn't calculated.", "r²SCAN+rVV10": 1.0, "HSE06+D3(BJ)": 1.14, "rev-vdW-DF2": 0.95, "RPBE+D3(0)": 1.47}, {"member": "monolayer 1H-MoS₂", "note": "In r²SCAN+rVV10 the top lies 5.4 eV over the free atom, so a landed atom leaves the sheet more easily than it passes, unless leaving has as high a barrier, which wasn't calculated. At the top of the path the guest has pulled one of the sheet's atoms from its place.", "r²SCAN+rVV10": 6.95, "HSE06+D3(BJ)": 6.87, "rev-vdW-DF2": 6.61, "RPBE+D3(0)": 6.68}, {"member": "monolayer 1H-WSe₂", "note": "In r²SCAN+rVV10 the top lies 4.3 eV over the free atom, so a landed atom leaves the sheet more easily than it passes, unless leaving has as high a barrier, which wasn't calculated. The top isn't a saddle, but the lowest point nearby at which the states of 0 and 2 μB cross in r²SCAN+rVV10, so this path changes its total spin there, and no rate is given. Only those two were calculated there. Each functional's energy is the mean of the two, with the weights at which r²SCAN+rVV10's forces cancel, and the top's moments, gaps and charge are those of the state of 2 μB. The guest is one of the sheet's own elements, so it can fill an empty site, or change places with one of the sheet's atoms. Only its own passage was searched, and such an exchange may be far easier, so no rate is given.", "r²SCAN+rVV10": 5.51, "HSE06+D3(BJ)": 5.07, "rev-vdW-DF2": 5.19, "RPBE+D3(0)": 5.75}, {"member": "monolayer 1H-WS₂", "note": "In r²SCAN+rVV10 the top lies 6.2 eV over the free atom, so a landed atom leaves the sheet more easily than it passes, unless leaving has as high a barrier, which wasn't calculated.", "r²SCAN+rVV10": 7.57, "HSE06+D3(BJ)": 7.28, "rev-vdW-DF2": 7.15, "RPBE+D3(0)": 7.58}, {"member": "monolayer h-BN", "note": "In r²SCAN+rVV10 the top lies 7.4 eV over the free atom, so a landed atom leaves the sheet more easily than it passes, unless leaving has as high a barrier, which wasn't calculated.", "r²SCAN+rVV10": 7.81, "HSE06+D3(BJ)": 8.1, "rev-vdW-DF2": 7.41, "RPBE+D3(0)": 7.04}], "agreement": {"margin": 0.1, "all methods": {"on_each_member's_sign": {"agree": 6, "disagree": 0}, "on_each_pair's_order": {"agree": 14, "disagree": 1}}, "HSE06+D3(BJ) against r²SCAN+rVV10": {"on_each_member's_sign": {"agree": 6, "disagree": 0}, "on_each_pair's_order": {"agree": 15, "disagree": 0}, "mean_difference": -0.00167, "mean_absolute_difference_as_percent_of_the_mean_size": 4.0, "mean_absolute_difference_in_changes_between_members_as_percent_of_their_mean_size": 10.0}, "rev-vdW-DF2 against r²SCAN+rVV10": {"on_each_member's_sign": {"agree": 6, "disagree": 0}, "on_each_pair's_order": {"agree": 15, "disagree": 0}, "mean_difference": -0.355, "mean_absolute_difference_as_percent_of_the_mean_size": 5.3, "mean_absolute_difference_in_changes_between_members_as_percent_of_their_mean_size": 5.2}, "RPBE+D3(0) against r²SCAN+rVV10": {"on_each_member's_sign": {"agree": 6, "disagree": 0}, "on_each_pair's_order": {"agree": 14, "disagree": 1}, "mean_difference": -0.16, "mean_absolute_difference_as_percent_of_the_mean_size": 5.9, "mean_absolute_difference_in_changes_between_members_as_percent_of_their_mean_size": 15.2}}}, {"quantity": "the atom's binding energy in the deepest minimum that was found at the opening with the sheet's atoms in their places, from the free atom (positive where it binds), in eV", "methods_and_checks": ["Plane-wave PAW DFT in VASP 6.6.1, on a neutral, free-standing sheet. r²SCAN+rVV10 (in TaS₂ and NbS₂, rev-vdW-DF2) relaxed the minima and paths, which the learned potential PET-MAD-S 1.6 proposed, and the other functionals are single points at its structures. Energies are static, with no zero-point terms. This kind missed its only measured barrier: r²SCAN+rVV10 gives 4.2 eV for H through flat graphene, four times the 1.0 eV that one lab infers for it (Sun et al., arXiv:1912.09220), perhaps of another process. H's binding to graphene is within 3% of a value inferred from its lifetime on graphite, and Si's bond in graphene's vacancy within 4% of its imaged length. Six of seven observed sites or moments are right. The exception is H on h-BN, which is seen on B in a thin film, and here rests unbonded. Nothing is checked for the chalcogenides, or for a barrier at a defect. The search can miss a lower path or minimum. Two random cases that were searched again, harder and from another seed, gave the same within 1 meV, which is too few to say how often. The cell's size is still untested for atoms. The other functionals are at the main one's lattice constant, so part of their spread is strain. In graphene and h-BN, RPBE gains about 0.8 eV for each Å by which the sheet's bonds lengthen in all, which can be most of a low barrier, and rev-vdW-DF2 a third of that. "], "members": [{"member": "graphene", "r²SCAN+rVV10": 0.2, "HSE06+D3(BJ)": 0.22, "rev-vdW-DF2": 0.25, "RPBE+D3(0)": 0.22}, {"member": "hexagonal bilayer SiO₂", "r²SCAN+rVV10": 0.17, "HSE06+D3(BJ)": 0.21, "rev-vdW-DF2": 0.17, "RPBE+D3(0)": 0.17}, {"member": "monolayer 1H-MoS₂", "note": "At the top of the path the guest has pulled one of the sheet's atoms from its place.", "r²SCAN+rVV10": 1.51, "HSE06+D3(BJ)": 1.61, "rev-vdW-DF2": 1.65, "RPBE+D3(0)": 1.52}, {"member": "monolayer 1H-WSe₂", "r²SCAN+rVV10": 1.26, "HSE06+D3(BJ)": 1.41, "rev-vdW-DF2": 1.44, "RPBE+D3(0)": 1.34}, {"member": "monolayer 1H-WS₂", "r²SCAN+rVV10": 1.35, "HSE06+D3(BJ)": 1.46, "rev-vdW-DF2": 1.5, "RPBE+D3(0)": 1.39}, {"member": "monolayer h-BN", "r²SCAN+rVV10": 0.45, "HSE06+D3(BJ)": 0.48, "rev-vdW-DF2": 0.67, "RPBE+D3(0)": 0.41}], "agreement": {"margin": 0.1, "all methods": {"on_each_member's_sign": {"agree": 6, "disagree": 0}, "on_each_pair's_order": {"agree": 13, "disagree": 0, "too_close_to_tell": 2}}, "HSE06+D3(BJ) against r²SCAN+rVV10": {"on_each_member's_sign": {"agree": 6, "disagree": 0}, "on_each_pair's_order": {"agree": 13, "disagree": 0, "too_close_to_tell": 2}, "mean_difference": 0.075, "mean_absolute_difference_as_percent_of_the_mean_size": 9.1, "mean_absolute_difference_in_changes_between_members_as_percent_of_their_mean_size": 8.7}, "rev-vdW-DF2 against r²SCAN+rVV10": {"on_each_member's_sign": {"agree": 6, "disagree": 0}, "on_each_pair's_order": {"agree": 13, "disagree": 0, "too_close_to_tell": 2}, "mean_difference": 0.123, "mean_absolute_difference_as_percent_of_the_mean_size": 15.0, "mean_absolute_difference_in_changes_between_members_as_percent_of_their_mean_size": 13.7}, "RPBE+D3(0) against r²SCAN+rVV10": {"on_each_member's_sign": {"agree": 6, "disagree": 0}, "on_each_pair's_order": {"agree": 13, "disagree": 0, "too_close_to_tell": 2}, "mean_difference": 0.0183, "mean_absolute_difference_as_percent_of_the_mean_size": 3.8, "mean_absolute_difference_in_changes_between_members_as_percent_of_their_mean_size": 6.7}}}]}